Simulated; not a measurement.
{"formula": "Ca12Al14O33", "space_group": "I-4", "property": "elastic stiffness", "method": {"name": "r²SCAN, from the stresses under strains of about 1% with the atoms relaxed, at 0 K", "program": "dft", "known_error": "In our tests of r²SCAN on semiconductors and insulators without moments, the bulk modulus was typically 6% from the measured one (167 crystals), and the shear modulus 4%, mostly too high (57)."}, "notes": ["The constants are the independent ones, in Voigt's notation, with x along a and y in the plane of a and b.", "The first three moduli are a polycrystal's, as Hill's means of Reuss's and Voigt's bounds, and they give the sound speeds and the Debye temperature. The hydrostatic bulk modulus is a single crystal's, in the limit of zero pressure. The minimum conductivity is Cahill's estimate of what vibrations alone would carry in the same solid fully disordered, at high temperature, and isn't the crystal's.", "An elastically stable crystal can still have unstable vibrations.", "The remaining notes are on the crystal's structure and ground state.", "The gap in r²SCAN is typically 20 to 30% too narrow, by our tests."], "values": {"bulk_modulus_GPa": 105, "shear_modulus_GPa": 53.7, "young_modulus_GPa": 138, "poisson_ratio": 0.28, "elastically_stable": true, "elastic_constants_GPa": {"C11": 184, "C12": 63.7, "C13": 67.6, "C33": 183, "C44": 50.3, "C66": 51.4, "C16": -2.4}, "density_g_per_cm3": 2.69, "hydrostatic_bulk_modulus_GPa": 105, "bulk_modulus_bounds_GPa": [105, 105], "shear_modulus_bounds_GPa": [53.6, 53.9], "universal_anisotropy_index": 0.03, "bulk_over_shear_modulus": 1.96, "young_moduli_along_x_y_z_GPa": [149, 149, 146], "linear_compressibilities_along_x_y_z_per_TPa": [3.19, 3.19, 3.1], "longitudinal_sound_speed_km_per_s": 8.12, "transverse_sound_speed_km_per_s": 4.47, "mean_sound_speed_km_per_s": 4.99, "debye_temperature_K": 608, "minimum_lattice_thermal_conductivity_W_per_m_K": 1.6}, "measured": ["Measured on Ca12Al14O33 (I-43d): Debye temperature 604 K (calorimetric, electride C12A7:e-, most free O2- ions replaced by electrons, heat capacity).", "Measured on Ca12Al14O33 (cubic, I-43d): density 2.69 g/cm³ (may contain some hydroxyl).", "Measured on Ca12Al14O33 (I-43d): density 2680 kg/m³, or 2.68 g/cm³ (X-ray).", "Measured on Ca12Al14O33 (cubic, I-43d): density 2.68 g/cm³ (anhydrous)."], "structure": {"cell": {"a": 12.002, "c": 11.903}, "sites": [["Ca", "4e", 0, 0, 0.3213], ["Ca", "4f", 0, 0.5, 0.5144], ["Ca", "8g", 0.1113, 0.2468, 0.1227], ["Ca", "8g", 0.1352, 0.7543, 0.6232], ["Al", "2a", 0, 0, 0], ["Al", "2c", 0, 0.5, 0.25], ["Al", "8g", 0.0165, 0.7692, 0.8567], ["Al", "8g", 0.0181, 0.7304, 0.3925], ["Al", "8g", 0.1259, 0.2504, 0.6256], ["O", "2b", 0, 0, 0.5], ["O", "8g", 0.0353, 0.192, 0.7232], ["O", "8g", 0.0373, 0.308, 0.5249], ["O", "8g", 0.058, 0.5972, 0.3411], ["O", "8g", 0.0594, 0.8932, 0.9207], ["O", "8g", 0.0675, 0.3181, 0.9364], ["O", "8g", 0.0691, 0.1938, 0.3068], ["O", "8g", 0.1473, 0.7114, 0.816], ["O", "8g", 0.1534, 0.7797, 0.4273]], "relaxed_in": "r²SCAN", "starting_structure": "a calculated one from the Alexandria database"}, "ground_state": {"method": "r²SCAN", "program": "dft", "energy_above_hull_meV_per_atom": 17, "magnetic_order": "none"}, "run_times": {"this_property": ["r²SCAN relaxation in a fixed cell for the elastic constants, 5 runs (59 atoms, 3×3×3 k-mesh): from 21 s (1 step) to 3.0 min (8 steps) on 16 vCPUs (AMD EPYC), summing to 7.8 min."]}}